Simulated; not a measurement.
{"formula": "Mg3RhIn2", "space_group": "Cmmm", "property": "orbital make-up of the electronic states", "method": {"name": "r²SCAN, with Löwdin's projections of the states", "program": "our DFT code", "known_error": "In our tests on 61 crystals, our DFT code and VASP agreed within 0.05 eV on a centre and 1 point on a share nine times in ten, but another choice of orbitals often changes a share by 10 to 60% of itself, and typically moves a centre by 0.1 eV, or by 0.3 for an early metal's d and 0.7 for a metal's p."}, "notes": ["Our DFT code projects the states on free atoms' orbitals, made orthogonal by Löwdin's method, and our own script averages over energy, so counts and shares are approximate.", "A shell's centre is the mean energy of the middle 80% of its filled states, over all its element's atoms, and its marks are the means around their 10% and 90% points. Its count includes its share of the bonds, so a formally empty shell has one too.", "Energies are from the Fermi level, and states are counted down to −12 eV, or −17 for In 5s and In 5p. A shell may have gaps between its marks, so its centre is a mean and needn't be a level. Weight in a distant band can pull a mark far out, and the centre too.", "Densities of states are of both spins, and are converged to about 5%, except beside narrow peaks and in dips. Those at the Fermi level are averaged over about 0.1 eV, so beside a steep edge they take in its tail.", "The rest of the states lies in shells that aren't named, such as most elements' outer s, or in no orbital, as between the atoms. Most metals' empty p shells aren't projected on, so their neighbours' counts and shares take in part of that weight.", "These states are calculated without spin–orbit coupling, which would split In 5p."], "values": {"filled_shells": {"Rh 4d": {"electrons_per_atom": 8.9, "centre_eV": -2.3, "lower_mark_eV": -3.5, "upper_mark_eV": -1.2}, "In 5s": {"electrons_per_atom": 1.4, "centre_eV": -5.83, "lower_mark_eV": -8.6, "upper_mark_eV": -1.8}, "In 5p": {"electrons_per_atom": 2.8, "centre_eV": -3.1, "lower_mark_eV": -6.6, "upper_mark_eV": -0.6}}, "states_at_the_fermi_level_per_eV_per_atom": 0.38, "mean_states_per_eV_per_atom_in_ranges_from_the_fermi_level": {"−1.5 to 0 eV": 0.43, "−0.3 to 0 eV": 0.31, "0 to 0.3 eV": 0.38, "0 to 1.5 eV": 0.38}, "shares_at_the_fermi_level_percent": {"In 5p": 40, "Rh 4d": 23, "In 5s": 8, "the rest": 28}, "states_at_the_fermi_level_per_eV_per_atom_of_its_element": {"Rh 4d": 0.52, "In 5s": 0.095, "In 5p": 0.45}}, "structure": {"cell": {"a": 4.343, "b": 13.082, "c": 8.285}, "sites": [["Mg", "4k", 0, 0, 0.237], ["Mg", "8n", 0, 0.3224, 0.2012], ["Rh", "4i", 0, 0.1527, 0], ["In", "2b", 0.5, 0, 0], ["In", "2c", 0.5, 0, 0.5], ["In", "4j", 0, 0.1691, 0.5]], "relaxed_in": "r²SCAN", "starting_structure": "a calculated one from the Alexandria database"}, "ground_state": {"method": "r²SCAN", "program": "our DFT code", "energy_above_hull_meV_per_atom": 56, "magnetic_order": "none"}, "notes_on_the_results": {"notes": ["Within 1.5 eV of the Fermi level the density of states, per eV and atom and averaged over about 0.1 eV, is highest (0.76) at the lower end of that range. Within 1.5 eV of the Fermi level it is lowest (0.29) at −0.25 eV.", "The remaining notes are on the crystal's structure and ground state.", "The crystal's relaxation began in space group P2/m with 12 atoms in the primitive cell, and ended within 0.03 Å of the higher symmetry of space group Cmmm."]}, "run_times": {"this_property": ["Our DFT code, r²SCAN single point with density of states (12 atoms, 405 k-points, 2,048-point k-mesh for the density of states): 39 s on 16 vCPUs (AMD EPYC)."]}}